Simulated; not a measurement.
{"formula": "Ba(N3)2", "space_group": "P2_1/m", "property": "dielectric response", "method": {"name": "r²SCAN perturbation theory, at 0 K", "program": "dft", "known_error": "In our tests against measurements, in r²SCAN, electronic permittivities of main-group and closed-shell compounds were typically 4% too high (65 crystals), and static ones under 20 were 4% off (85, mostly measured at room temperature)."}, "notes": ["The indices and the reflectance, at normal incidence, hold well below the gap and above the vibrations, and the polarisability is by Clausius and Mossotti's relation. A single permittivity is a mean over directions, and the single index and the reflectance follow from the mean electronic permittivity. The principal indices are listed lowest first, and the birefringence is their spread.", "Tensors have x along a and y in the plane of a and b, and a Born tensor is that of the atom at its site's listed position, with a row for each direction of the field. An element's sites are numbered in the structure's order.", "The listed frequencies are harmonic, at Γ and transverse, with each degenerate set given once. Stability away from Γ wasn't calculated.", "The remaining notes are on the crystal's structure and ground state.", "r²SCAN makes azides too stable beside N₂. So an azide can seem stable though the real one would release energy by giving off N₂.", "The gap in r²SCAN is typically 20 to 30% too narrow, by our tests."], "structure": {"cell": {"a": 5.451, "b": 4.389, "c": 9.632, "beta": 99.26}, "sites": [["Ba", "2e", 0.1723, 0.25, 0.2174], ["N", "2e", 0.1384, 0.25, 0.9033], ["N", "2e", 0.3506, 0.25, 0.8923], ["N", "2e", 0.5613, 0.25, 0.8838], ["N", "2e", 0.709, 0.25, 0.3342], ["N", "2e", 0.7423, 0.25, 0.4576], ["N", "2e", 0.7752, 0.25, 0.5813]], "relaxed_in": "r²SCAN", "starting_structure": "a measured one from the Crystallography Open Database"}, "values": {"static_permittivity": 6.93, "electronic_permittivity": 2.93, "ionic_permittivity": 4.0, "refractive_index": 1.71, "principal_refractive_indices": [1.533, 1.746, 1.844], "birefringence": 0.311, "reflectance_below_the_gap": 0.069, "electronic_polarisability_Å3_per_formula_unit": 10.6, "static_permittivity_tensor": [[7.89, 0, -0.34], [0, 5.31, 0], [-0.34, 0, 7.6]], "electronic_permittivity_tensor": [[3.31, 0, -0.15], [0, 2.35, 0], [-0.15, 0, 3.14]], "born_charges_e": [{"site": "Ba", "mean": 2.87, "tensor": [[3.06, 0, -0.16], [0, 2.67, 0], [-0.11, 0, 2.87]]}, {"site": "N1", "mean": -1.54, "tensor": [[-2.89, 0, 0.03], [0, -0.74, 0], [0.22, 0, -0.99]]}, {"site": "N2", "mean": 1.34, "tensor": [[4.1, 0, -0.24], [0, -0.09, 0], [-0.58, 0, 0.02]]}, {"site": "N3", "mean": -1.38, "tensor": [[-2.9, 0, 0.32], [0, -0.68, 0], [0.44, 0, -0.57]]}, {"site": "N4", "mean": -1.12, "tensor": [[-0.86, 0, 0.12], [0, -0.34, 0], [0.02, 0, -2.16]]}, {"site": "N5", "mean": 1.01, "tensor": [[-0.1, 0, -0.19], [0, -0.09, 0], [-0.03, 0, 3.21]]}, {"site": "N6", "mean": -1.17, "tensor": [[-0.41, 0, 0.12], [0, -0.73, 0], [0.04, 0, -2.38]]}], "infrared_active_frequencies_cm-1": [104, 117, 121, 143, 150, 167, 169, 184, 212, 218, 645, 650, 651, 662, 1380, 1395, 2152, 2197], "permittivity_that_each_adds": [0.14, 0.48, 1.21, 1.23, 0.07, 0.09, 0.43, 0.08, 0.13, 0.0, 0.0, 0.01, 0.0, 0.01, 0.0, 0.0, 0.08, 0.04], "other_optical_frequencies_cm-1": [43, 53, 96, 112, 126, 142, 146, 155, 166, 179, 193, 197, 214, 649, 653, 658, 666, 1382, 1396, 2102, 2142], "highest_polar_longitudinal_frequency_cm-1": 2240}, "measured": ["Measured: static permittivity 7.7."], "ground_state": {"method": "r²SCAN", "program": "dft", "energy_above_hull_meV_per_atom": 65, "magnetic_order": "none"}, "notes_on_the_results": {"notes": ["Of the 4.00 that the ions add to the mean permittivity, 1.23 comes from the vibration at 143 cm⁻¹ (kinetic energy 70% N and 30% Ba), 1.21 from that at 121 cm⁻¹ (66% N and 34% Ba) and 0.48 from that at 117 cm⁻¹ (82% N and 18% Ba). The lowest vibration that adds 0.1 or more is at 104 cm⁻¹ (95% N), and adds 0.14. The polar vibrations' mean frequency, weighted by what each adds and taken over inverse squares, is 136 cm⁻¹.", "The lowest optical vibration's kinetic energy is 72% Ba and 28% N, and the highest one's 100% N.", "The structure's symmetry forbids piezoelectricity."]}, "run_times": {"this_property": ["r²SCAN DFPT Γ-point phonons, permittivity and Born charges with their ground state (14 atoms, 48 k-points, further k-points of its own for the field's response): 17 s on 16 vCPUs (AMD EPYC)."]}}